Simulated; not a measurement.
{"formula": "Sb2Se3", "space_group": "Fdd2", "property": "Bader charges", "method": {"name": "r²SCAN+rVV10, with Bader's analysis of the density", "program": "our DFT code", "known_error": "In our tests on over 100 crystals, our DFT code's and VASP's mean charges of an element differed by 0.01 e in the median, and by about 0.3 e at most, in perchlorates, where our DFT code's match a calculation with all the electrons."}, "notes": ["A Bader charge is not an oxidation state: in a salt it's usually smaller, and in an alloy it also counts how the atoms share the space.", "Our own script averages the atoms' charges, and gives any maximum of the density on a bond between two like atoms of a non-metal or metalloid to those atoms.", "The values leave out spin–orbit coupling.", "The remaining notes are on the crystal's structure and ground state.", "The ground state's two gaps alone don't show whether spin–orbit coupling has inverted the bands.", "With spin–orbit coupling a gap in r²SCAN+rVV10 is usually too narrow, unless the bands are inverted, so it needn't be nearer the real one than the gap without."], "caution": "The crystal's structure or ground state is in some doubt; see the notes after the results.", "values": {"mean_charges_e": {"Sb": 0.97, "Se": -0.64}, "mean_basin_volumes_Å3": {"Sb": 24.1, "Se": 31.3}}, "structure": {"cell": {"a": 12.58, "b": 13.102, "c": 6.902}, "sites": [["Sb", "16b", 0.1213, 0.1967, 0], ["Se", "8a", 0, 0, 0.0743], ["Se", "16b", 0.0502, 0.1352, 0.6148]], "relaxed_in": "r²SCAN+rVV10", "starting_structure": "a calculated one from the Alexandria database"}, "ground_state": {"method": "r²SCAN+rVV10", "program": "our DFT code", "energy_above_hull_meV_per_atom": 107, "magnetic_order": "none"}, "notes_on_the_results": {"notes": ["The remaining notes are on the crystal's structure and ground state.", "The crystal lies 107 meV per atom above another structure of this formula, a measured one (COD 1537807) in space group Pnma, whose strongest bonds, judged by their lengths, form chains.", "In r²SCAN+rVV10, a gap as narrow as this crystal's is often half the real one, or less."]}, "run_times": {"this_property": ["Our DFT code, r²SCAN+rVV10 single point with Bader charges (10 atoms, 160 k-points): 36 s on 4 vCPUs (AMD EPYC)."]}}